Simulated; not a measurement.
{"formula": "LaYSb", "space_group": "I4/mmm", "property": "magnetic ground state among collinear orders", "method": {"name": "r²SCAN+rVV10", "program": "dft", "known_error": "On metals with no moment on V to Ni or in an f shell in our tests, it told rightly whether a magnet has a net moment or is an antiferromagnet in 4 of 7, gave moments to 7 of 18 that have no magnetic order, and made weak magnets' moments several times too large. Its competing phases and elements may have used any of our builds. Put on one zero, their energies agreed within 0.13 meV per atom in nine of ten, but about one magnetic run in fifty ended in another state."}, "notes": ["The moments are spins alone, and a site's is that within a sphere whose radius is about 0.4 of its atom's shortest bond.", "The values with spin–orbit coupling rest on a further run, with no atom moved and the spins started along c. All the others leave it out."], "caution": "Some of these results are doubtful; see the notes after them.", "structure": {"cell": {"a": 4.452, "c": 17.725}, "sites": [["La", "4c", 0, 0.5, 0], ["Y", "4e", 0, 0, 0.1806], ["Sb", "4e", 0, 0, 0.355]], "relaxed_in": "r²SCAN+rVV10", "starting_structure": "a calculated one from the Alexandria database"}, "values": {"magnetic_order": "ferromagnetic", "kind_of_order_is_decided_in_this_method": false, "net_moment_μB_per_formula_unit": 0.49, "magnetisation_T": 0.065, "site_moments_μB": {"La": 0.12, "Y": 0.11}, "spin_polarisation_at_fermi_level_percent": -5, "with_spin_orbit": {"net_spin_moment_μB_per_formula_unit": 0.39}, "without_it_on_the_same_k_points": {"net_spin_moment_μB_per_formula_unit": 0.4}, "list_of_orders": [{"order": "parallel spins", "energy_meV_per_magnetic_atom": 0}, {"order": "no moments", "energy_meV_per_magnetic_atom": 3.2}]}, "ground_state": {"method": "r²SCAN+rVV10", "program": "dft", "energy_above_hull_meV_per_atom": 23}, "notes_on_the_results": {"notes": ["By their coarse meshes of k-points, the list's energies can be several meV off.", "The polarisation is averaged over about 0.1 eV, and is negative since it favours the minority spin.", "Another structure of this formula, one built by analogy with a form of LaScSb, in space group I4/mmm too but with its atoms arranged differently, lies 21 meV per atom below the crystal.", "The magnetic order is undecided, since the lowest states are too close to rank with confidence. One of them has no moments, and the values are for another. DFT often gives a metal weak moments that the real one lacks, so this one's may not be real.", "No state is clearly lower than this one, of those found from seven collinear starts. The list's distances and energies, per La or Y atom, are from rougher runs with fewer k-points, on the structure relaxed from parallel spins. With the full k-points, and relaxed only where that promised a gain, the best other state lies 3.9 meV per La or Y atom higher. One rougher run, whose opposed spins are slight within the atomic spheres, ended 2.2 meV per La or Y atom above parallel spins, and isn't counted among the other states."]}}